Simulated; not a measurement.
{"formula": "Ac2NiScO6", "space_group": "C2/m", "property": "orbital make-up of the electronic states", "method": {"name": "r²SCAN+U (U = 2.4 eV on Ni), with Löwdin's projections of the states", "program": "our DFT code", "known_error": "In our tests on eleven compounds of Cr to Ni, VASP's U, which acts on other orbitals than our DFT code's, gave the d states 1 to 9 points more of the valence edge, in one made the lowest empty state another band's, and moved the d states' centre up by up to 0.4 eV and the anion's p down by up to 0.6 in the five where those were compared, while another choice of orbitals often changes a share by 10 to 60% of itself."}, "notes": ["Our DFT code projects the states on free atoms' orbitals, made orthogonal by Löwdin's method, and our own script averages over energy, so counts and shares are approximate.", "A shell's centre is the mean energy of the middle 80% of its filled states, over all its element's atoms, and its marks are the means around their 10% and 90% points. Its count includes its share of the bonds, so a formally empty shell has one too.", "What a shell has below the lowest energy that is counted, as in the 2s bands of N, O and F, is left out, so its count can be short.", "Energies are from the valence-band top, and states are counted down to −12 eV. A shell may have gaps between its marks, so its centre is a mean and needn't be a level. Weight in a distant band can pull a mark far out, and the centre too.", "The U lowers the filled states of the shell that it acts on and raises the empty ones, so these figures depend on its size.", "The shares of the highest filled and the lowest empty state are means over any states that are degenerate with them. Those within 0.3 eV can differ, since a flatter band nearby can outweigh that state.", "The rest of the states lies in shells that aren't named, such as most elements' outer s, or in no orbital, as between the atoms. Most metals' empty p shells aren't projected on, so their neighbours' counts and shares take in part of that weight.", "The d shells of Sc and Ac are wide enough to take in part of the neighbours' states, so their weight in the filled states can be too high.", "The f shell of Ac is empty in the free atom, so its count is mixed in from other states, and its weight in the filled states depends much on the projection.", "The values leave out spin–orbit coupling.", "The remaining notes are on the crystal's structure and ground state.", "In our tests on oxides, the gap in r²SCAN with a U missed measured ones by 0.5 eV on average, and was about as often too wide as too narrow.", "r²SCAN+U can choose the wrong magnetic order, or give one to a crystal that really has none."], "caution": "The crystal's structure or ground state is in some doubt; see the notes after the results.", "structure": {"cell": {"a": 9.907, "b": 5.543, "c": 5.613, "beta": 123.56}, "sites": [["Ni", "2a", 0, 0, 0], ["Sc", "2d", 0, 0.5, 0.5], ["Ac", "4i", 0.2526, 0, 0.7566], ["O", "4i", 0.2534, 0, 0.3098], ["O", "8j", 0.0299, 0.2404, 0.7921]], "relaxed_in": "r²SCAN+U (U = 2.4 eV on Ni)", "starting_structure": "a calculated one from the Alexandria database"}, "values": {"filled_shells": {"Ni 3d": {"electrons_per_atom": 8.0, "centre_eV": -3.39, "lower_mark_eV": -5.0, "upper_mark_eV": -1.0}, "Sc 3d": {"electrons_per_atom": 1.2, "centre_eV": -2.91, "lower_mark_eV": -4.7, "upper_mark_eV": -1.4}, "Ac 6d": {"electrons_per_atom": 1.0, "centre_eV": -2.75, "lower_mark_eV": -4.5, "upper_mark_eV": -1.2}, "Ac 5f": {"electrons_per_atom": 0.4, "centre_eV": -2.33, "lower_mark_eV": -4.5, "upper_mark_eV": -1.0}, "O 2p": {"electrons_per_atom": 4.8, "centre_eV": -2.32, "lower_mark_eV": -4.5, "upper_mark_eV": -0.9}}, "shares_within_0.3_eV_of_the_valence_band_top_percent": {"O 2p": 70, "Ni 3d": 22, "Sc 3d": 3, "Ac 5f": 1, "Ac 6d": 1, "the rest": 4}, "shares_within_0.3_eV_of_the_conduction_band_bottom_percent": {"O 2p": 43, "Ni 3d": 43, "Sc 3d": 6, "Ac 6d": 1, "Ac 5f": 1, "the rest": 6}, "shares_of_the_highest_filled_state_percent": {"O 2p": 74, "Ni 3d": 20, "Sc 3d": 1, "Ac 5f": 1, "the rest": 3}, "shares_of_the_lowest_empty_state_percent": {"Ni 3d": 45, "O 2p": 40, "Sc 3d": 5, "Ac 6d": 1, "Ac 5f": 1, "the rest": 8}}, "ground_state": {"method": "r²SCAN+U", "program": "our DFT code", "energy_above_hull_meV_per_atom": 36, "magnetic_order": "antiferromagnetic"}, "notes_on_the_results": {"notes": ["The remaining notes are on the crystal's structure and ground state.", "The crystal's relaxation began in space group P2_1/c with 20 atoms in the primitive cell, and ended within 0.03 Å of the higher symmetry of space group C2/m.", "The electrons with a U may settle in several states, and this is the lowest that a search found in this cell."]}, "run_times": {"this_property": ["Our DFT code, r²SCAN+U single point with density of states (40 atoms, 90 k-points, 400-point k-mesh for the density of states, spin-polarised): 31 min on 16 vCPUs (Intel Xeon)."]}}